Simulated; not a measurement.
{"formula": "Ge8Se7S", "space_group": "P-1", "property": "point defect", "of": {"defect": "Co on Ge's site", "site": ["Ge", "2i", 0.3332, 0.7267, 0.6297]}, "method": {"name": "HSE06 supercell at one k-point, with the atoms relaxed from where r²SCAN+rVV10 left them after a search in PBEsol, and corrected for its size, with r²SCAN+rVV10's changes of energy in a larger supercell of 192 atoms", "program": "VASP 6.6.1, with our DFT code for the band gap and the permittivities, and pydefect 0.10.1 for the correction", "known_error": "Twelve levels of V to Ni in five semiconductors, none an oxide or halide, lay 0.2 eV too near the valence band on average and up to 0.75; those tests had no larger supercell and no relaxation in the hybrid."}, "notes": ["Where Co has a partly filled d or f shell, its levels are less sure, since its starting structures and spins come from semilocal functionals, and a hybrid too can misplace such a shell.", "Only the nearest neighbours are listed, so longer bonds may be left out. An element's sites are numbered in the order in which the structure lists them."], "caution": "The crystal's structure or ground state is in some doubt; see the notes after the results.", "structure": {"cell": {"a": 8.805, "b": 8.805, "c": 11.539, "alpha": 73.81, "beta": 73.65, "gamma": 62.17}, "sites": [["Ge", "2i", 0.088, 0.2162, 0.1227], ["Ge", "2i", 0.0898, 0.4721, 0.6256], ["Ge", "2i", 0.1533, 0.0244, 0.8768], ["Ge", "2i", 0.1587, 0.7781, 0.3762], ["Ge", "2i", 0.3332, 0.7267, 0.6297], ["Ge", "2i", 0.3495, 0.4641, 0.1214], ["Ge", "2i", 0.4004, 0.2845, 0.8785], ["Ge", "2i", 0.409, 0.0274, 0.3754], ["Se", "2i", 0.0305, 0.5211, 0.1459], ["Se", "2i", 0.1023, 0.0964, 0.3512], ["Se", "2i", 0.1471, 0.1537, 0.6481], ["Se", "2i", 0.2808, 0.7701, 0.1469], ["Se", "2i", 0.358, 0.3437, 0.3496], ["Se", "2i", 0.3936, 0.4076, 0.6505], ["Se", "2i", 0.4698, 0.9778, 0.8529], ["S", "2i", 0.2156, 0.7361, 0.8467]], "relaxed_in": "r²SCAN+rVV10", "starting_structure": "an ordered model of a disordered alloy, made by putting other elements into a structure from the Materials Project or the Crystallography Open Database and relaxing it with the learned potential PET-OMat"}, "values": {"host_band_gap_eV": 1.43, "stable_charges": [0, -1], "transition_levels": [{"charges": "0/-1", "above_valence_band_eV": 0.95, "below_conduction_band_eV": 0.48}], "capture_of_a_carrier": {"charge_before": -1, "captures": "hole", "zero_phonon_line_eV": 0.95, "relaxation_energy_eV": 0.19, "mean_phonon_energy_meV": 21, "huang_rhys_factor": 8.8, "classical_barrier_to_nonradiative_capture_eV": 0.78, "emission_peak_if_radiative_eV": 0.76, "emission_width_at_300_K_eV": 0.24}}, "ground_state": {"method": "r²SCAN+rVV10", "program": "our DFT code", "energy_above_hull_meV_per_atom": 30, "magnetic_order": "none"}, "notes_on_the_results": {"notes": ["Charges from +3 to −1 were calculated, in a supercell of 96 atoms whose images lie 12.4 Å apart. There, at one mean-value k-point, away from Γ, VASP relaxed 116 defect structures with PBEsol, and then, with r²SCAN+rVV10, the best at each charge that the defect held. A relaxation stops, often at its first step in the second functional, once it is predicted to gain under 4 meV more in the first or 8 meV in the second, and that gain is counted. One that runs out of steps may have up to 50 meV left. The size correction (after Kumagai and Oba) uses a static permittivity of 17 to 22 by axis. Each of three sites of Ge had its own search through the charges. The numbers here are for the site Ge5, on which the defect costs least in r²SCAN+rVV10, to within 0.05 eV, at a charge of 0. Of the eight sites that Ge has, only three were calculated.", "VASP then relaxed the perfect cell and three of the defect's structures in HSE06, on the same lattice but without dispersion forces. The perfect cell's atoms moved by up to 0.02 Å, which gained 0.04 eV, and the defect's structures were given the same moves beforehand. The valence-band top is the perfect cell's highest level, moved by r²SCAN's step from its k-point to the true top. The gap of 1.43 eV is HSE06's by our DFT code on r²SCAN's structure, plus the 0.02 eV by which relaxing widened it at the cell's k-point.", "With r²SCAN+rVV10, VASP also relaxed the states that are stable or nearly so in a larger supercell, of 192 atoms whose images lie 16.4 Å apart, and corrected them likewise. That changed their energies by −0.06 eV at 0 and 0.00 eV at −1. HSE06 wasn't run in that cell, and its energies at those charges are given the same changes.", "As the Fermi level rises through the gap, the defect's charge goes from 0 to −1. (0/−1) lies 0.95 eV above the valence-band top and 0.48 eV below the conduction-band bottom. No positive state was found to be stable in the gap.", "Counting from the valence-band top, the study from r²SCAN+rVV10's energies, in HSE06's gap of 1.41 eV on r²SCAN's structure, has (0/−1) at 0.67 eV.", "At a charge of 0, with three unpaired electrons and 92% of the atoms' spin on one Co, it has 1 S at 2.27 Å and 2 Se at 2.40 Å, where Ge had 1 S at 2.42 Å and 2 Se at 2.55 Å, and lies 0.5 Å off the site. At a charge of −1, with two unpaired electrons and 99% of the atoms' spin on one Co, it has 1 S at 2.24 Å and 2 Se at 2.43 Å, where Ge had 1 S at 2.42 Å and 2 Se at 2.55 Å, and lies 0.7 Å off the site.", "The defect's own relaxation in HSE06 gained 0.02 eV at +1, 0.10 eV at 0 and 0.05 eV at −1.", "At a charge of −1 the defect can capture a hole from the valence-band top, which frees 0.95 eV. The atoms then move, by 3.0 amu^½ Å in mass-weighted distance, and give 0.19 eV to phonons, so the emission peaks at 0.76 eV. Of that relaxation, 0.05 eV is the correction for the cell's size, mostly for the ions' polarisation beyond it. The motion and its forces are only those within the cell. By the forces that set off that motion, the phonons' mean energy is 21 meV, and so the Huang–Rhys factor is 8.8. That makes the band 0.15 eV wide at half its height in the cold, and 0.24 eV at 300 K. The two states' parabolas cross 0.78 eV up, which is the classical barrier to capture without light. Any error in HSE06's gap passes into these energies. Stiff modes rule the phonons' mean energy, so the Huang–Rhys factor is a lower bound. This isn't the light of a transition within Co's own d or f shells, which wasn't calculated. In our one test, HSE06 put the emission of C in GaN 0.6 eV too low.", "The levels on the other sites are only for information, and are from r²SCAN+rVV10's energies in the first supercell, counted from HSE06's valence-band top. On Ge6 it costs 0.09 eV more in mid-gap, and has (0/−1) at 0.47 eV; (−1/−2) at 1.23 eV. On Ge2 it costs 0.14 eV more in mid-gap, and has (0/−1) at 0.58 eV, though that isn't settled. On Ge2 the levels aren't settled, since at a charge of +3 the whole cell rearranged. Started from the same rearrangement, the perfect supercell gains nothing that matters in PBEsol, so the rearrangement is the defect's own, and reaches too far for this cell. So a lower state on another site may have been missed.", "The remaining notes are on the crystal's structure and ground state.", "At its size, the gap in r²SCAN+rVV10 is typically 20 to 40% too narrow, by our tests, and can be under half the real one."]}, "run_times": {"this_property": ["Our DFT code, r²SCAN single point, 2 runs (32 atoms): 56 s (18 k-points) and 95 s (60 k-points) on 4 vCPUs (Intel Xeon).", "Our DFT code, r²SCAN single point with band energies (32 atoms, 18 k-points, bands at 68 k-points): 4 s on one H100 GPU.", "Our DFT code, r²SCAN single point with band energies, 2 runs (32 atoms): 54 s (32 k-points, bands at 4 k-points) and 77 s (18 k-points, bands at 52 k-points) on 4 vCPUs (Intel Xeon 6975P-C).", "Our DFT code, HSE06 single point with band energies (32 atoms, 12 k-points, bands at 9 k-points): 14 min on 32 vCPUs (Intel Xeon).", "Our DFT code, r²SCAN DFPT Γ-point phonons, permittivity and Born charges with their ground state (32 atoms, 48 k-points, 100-point k-mesh for the density and further k-points of its own for the field's response): 9.6 min on 32 vCPUs (AMD EPYC).", "pydefect, finite-size charge corrections, 128 runs: 2 to 4 s each on 4 vCPUs, summing to 4.9 min.", "Its runs, timed or not, include those on the perfect crystal, and the semilocal search for the defect's structures."]}}